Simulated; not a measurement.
{"material": "amorphous Mo₇₂Ti₁₆Y₁₂", "nominal_atomic_percent": {"Mo": 72.0, "Ti": 16.0, "Y": 12.0}, "how_its_cells_were_made": "The learned potential PET-MAD-S 1.6 cooled 6 melts of about 100 atoms (starting temperature 1900 to 2200 K) at 15 to 18 K/ps, with its pressure corrected to DFT's, to 45% of their starting temperature, and then to 300 K in a few ps. VASP, in r²SCAN at one k-point, without spin, then relaxed each glass's atoms and volume at 0 K. So fast a quench leaves more disorder than a real glass has, and the composition may really crystallise or unmix.", "cells": 6, "density": {"method": "The volume that VASP's r²SCAN gave after the learned potential's quench.", "known_error": "Against 31 measured amorphous metals it was 3% high on average, and its root-mean-square error in a change was 9%.", "g_per_cm3": 8.12}, "resistivity": {"method": "Calculated by the Kubo–Greenwood formula, in r²SCAN without spin, by our plane-wave PAW DFT code, at 500 eV on a shifted 3×3×3 mesh. The formula's delta function is broadened to a half-width of 0.1 eV at 1/e of its height. The cells' conductivities are averaged over the axes and then over the cells. The structure is VASP's relaxed one, with no thermal motion, so the temperature enters only by the Fermi function. Spin–orbit coupling, localisation beyond the cell, and a real sample's impurities, voids and surfaces are left out.", "known_error": "It narrowly missed our bar on 93 measured amorphous metals with under 40% of Mn, Fe and Co. It was about 10% low on average, and the root-mean-square error of the logarithm was 26% (32% among films), against 53% for one constant. By a split made afterwards, the 71 that are based on transition metals give 21% against 28%, with 83% of clearly different pairs in the right order, where our bar is 85%. All ten that measure over 300 µΩ cm came out at 0.4 to 0.7 of that. Only one of the 93 held nitrogen, and none was a boride or phosphide of an early transition metal.", "numerical_tests": "In tests on other cells, a 4×4×4 mesh moved seven resistivities by −2 to +7%. In PBEsol, 200 atoms moved three glasses' by about 1%, and raised a better conductor's by 19%. Our own sum on VASP's matrix elements agreed within 3% in three cells, in r²SCAN and PBEsol.", "cautions": ["Some of these results are doubtful; see the notes after them."], "at_300_k_microohm_cm": 129.0, "its_standard_error_over_the_cells": 2.0, "by_cell_microohm_cm": {"1": 131.0, "2": 134.0, "3": 135.0, "4": 130.0, "5": 123.0, "6": 125.0}, "at_other_broadenings_microohm_cm": {"0.05 eV": 130.0, "0.2 eV": 127.0, "0.4 eV": 123.0}, "notes_on_the_results": {"cautions": ["In cell 6, Bragg reflections are stronger than in most of our glasses, and such partial order can lower the resistivity.", "In cell 4, the program found no broadening at which the conductivity is level at 300 K.", "Among the checked alloys that were calculated at 100 to 200 µΩ cm, one constant did as well as this method (22%), so a small difference from another such alloy may not be real."]}}, "thermal_conductivity": {"method": "The electrons' part is from the same Kubo–Greenwood sums, in r²SCAN without spin, by our plane-wave PAW DFT code. The vibrations' part is by the harmonic theory of Allen and Feldman, in r²SCAN without spin, by our plane-wave PAW DFT code. That relaxed the atoms of cells 1 and 2 again, and found the force constants by perturbation theory, at 500 eV and Γ with the levels smeared by 0.2 eV. They were interpolated to 4×4×4 wavevectors, and the theory's delta function was given a standard deviation of 0.52 meV. The structure is frozen at every temperature. Anharmonicity and the long free paths of sound waves are left out.", "known_error": "It failed our check on 17 totals from laboratories, with a root-mean-square error of the logarithm of 44%, against 42% for a guess from one resistivity for all. Without one paper's three Fe–Sn films, whose values are indirect, those are 27 and 39%. By a split made afterwards, the seven non-magnetic ones, all bulk glasses of Zr or Pd, give 9 and 15%, but are too few to judge by. The electrons' part has the resistivity's error. In five non-magnetic glasses the vibrations' part was 0.4 to 0.8 of what the measured total leaves after the Wiedemann–Franz law. Only room temperature was compared.", "total_at_300_k_w_per_m_k": 6.34, "electrons_part_at_300_k_w_per_m_k": 5.68, "their_lorenz_number_v2_per_k2": 2.45e-08, "vibrations_part_at_300_k_w_per_m_k": 0.66, "total_by_temperature_w_per_m_k": {"100 K": 2.4, "150 K": 3.43, "200 K": 4.41, "250 K": 5.37, "300 K": 6.34, "400 K": 8.26, "500 K": 10.2, "600 K": 12.2}}, "thermopower": {"method": "The same Kubo–Greenwood sums, in r²SCAN without spin, by our plane-wave PAW DFT code.", "known_error": "It isn't converged in the mesh or the broadening, and halving or doubling that flipped its sign in about a third of 270 alloys. In three papers' nine glasses, eight of them based on Ca or Ga, its sign was right, and its root-mean-square error was 4 µV/K, against 6 for guessing zero. It didn't follow their changes with composition.", "at_300_k_microvolt_per_k": 0.1, "its_standard_error_over_the_cells": 0.7, "at_other_broadenings_microvolt_per_k": {"0.05 eV": -1.2, "0.2 eV": 0.7}}, "density_of_states": {"method": "Our sums over the same levels, in r²SCAN without spin, by our plane-wave PAW DFT code, each broadened by exp(−x²/s²) with s = 0.15 eV, and counting both spins.", "known_error": "It wasn't checked against measurements. A measured Sommerfeld coefficient is larger than the bare one, by the electrons' coupling to vibrations and spins.", "at_the_fermi_level_per_ev_and_atom": 0.92, "bare_sommerfeld_coefficient_mj_per_k2_and_mole_of_atoms": 2.2, "by_depth_below_the_fermi_level_per_ev_and_atom": {"0.5 eV": 1.06, "1 eV": 1.16, "1.5 eV": 1.25, "2 eV": 1.28, "2.5 eV": 1.25, "3 eV": 1.08, "3.5 eV": 1.06, "4 eV": 1.07, "4.5 eV": 0.64, "5 eV": 0.15, "5.5 eV": 0.11, "6 eV": 0.05, "6.5 eV": 0.03, "7 eV": 0.0, "7.5 eV": 0.0, "8 eV": 0.0}}, "thermodynamics": {"method": "Our harmonic sums over the modes of cells 1 and 2, in r²SCAN without spin, by our plane-wave PAW DFT code, at constant volume and with no part for electrons or spins.", "known_error": "They weren't checked against measurements. They leave out anharmonicity, expansion, the glass transition and the configurational entropy.", "heat_capacity_j_per_g_k": {"100 K": 0.187, "150 K": 0.232, "200 K": 0.253, "250 K": 0.264, "300 K": 0.27, "400 K": 0.277, "500 K": 0.28, "600 K": 0.281}, "vibrational_entropy_at_300_k_j_per_k_and_mole_of_atoms": 34.9, "zero_point_energy_mev_per_atom": 29.5}, "run_times": ["r²SCAN ground state and Kubo–Greenwood sums in our DFT code, 6 runs (100 atoms): 342 to 403 s each on 16 vCPUs (AMD EPYC).", "r²SCAN relaxation, perturbation theory and Allen–Feldman sums in our DFT code, 2 runs (100 atoms): 1,064 to 1,143 s each on 16 vCPUs (AMD EPYC)."]}